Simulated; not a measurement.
{"title": "Diffusion of N through TiSi₂, as an interstitial", "series": ["Light impurities in TiSi₂, between the sites", "N in silicides, between the sites"], "method": "Plane-wave PAW DFT in VASP 6.6.1, in a neutral periodic cell of the ideal crystal, of fixed size, with no spin–orbit coupling. The supercells have no spin, though PBEsol tested the guest's main structures for a moment. The learned potentials PET-OMat-S 1.0 and PET-MAD-S 1.6 proposed structures and shaped the optimiser's steps, and give none of the values. r²SCAN relaxed them with quicker settings: a coarse 2×2×2 k-mesh, a smearing of 0.2 eV, a cutoff of 400 eV, and softer PAW datasets, some with fewer semicore shells. Those also gave the guest's force constants, by central differences with the host held still. Its final energies are single points at 500 eV, with the recommended or harder datasets, on a 5×5×5 mesh in the coarse mesh's density (Harris's energy), extrapolated from a smearing of 0.1 eV to none. For those each structure was given any symmetry that it had within 0.1 Å, and stretched to those datasets' lattice, which was relaxed at 800 eV. r²SCAN+rVV10, PBEsol and RPBE gave single points at those structures on the coarse mesh, stretched to each one's own lattice (for r²SCAN+rVV10 only to first order, by the pressure), and take r²SCAN's correction for the mesh and its force constants. Each relaxed its own gases and elements.", "search": "Between them the potentials found 11 forms and tried 130 paths. r²SCAN's runs on those that could matter numbered 32 for single points, 5 for relaxations and 12 for searches for saddles. Each new saddle that converged was followed down to its ends. Twenty random cases were searched again, harder and from another seed but with the same potentials. They gave no path that was over 0.02 eV (1%) lower. The guest may push out a host atom that stays near, but the crystal has no other defect. In a real film, grain boundaries are often much faster than the lattice.", "definitions": "A migration barrier is the highest saddle of the lowest path found on which the guest can travel without end in those directions, over its lowest form. Directions are on the conventional cell's three axes. The diffusivity is a lone interstitial's, from harmonic transition-state theory for each hop found, summed over the crystal's network of them. It counts only the guest's own vibrations, and leaves out the host's, tunnelling, recrossing, expansion, melting and changes of phase. The theory fails where a barrier is under a few kT, and an error of 0.1 eV is 0.75 decades at 400 °C. The activation energy and D₀ are those of the tangent to ln D against 1/kT. The permeability is the interstitials' steady flux times a film's thickness, with 1 bar of each named gas on one side and no guest on the other. It assumes a dilute solution, surfaces in equilibrium with the gases, and that no compound of the guest forms, so under a reactive gas it's only a coefficient, to be scaled down to the guest's real activity. A relaxation volume is the defect's swelling of the crystal at a fixed shape: the rise in the cell's pressure times its volume, over the bulk modulus for an even scaling of the perfect crystal. A free crystal's can differ much where the crystal is anisotropic or its atoms shift under pressure, and a small one even in sign. The strain energy is roughly what the even swelling would release, and hasn't been taken off.", "known_errors": "The main method was set against measurements of B, C, N or O in compounds: 1 of its activation energies was off by 8% (0.17 eV too high). That had too few cases for a verdict. Any other quantity here is unchecked. In tests, a still finer mesh moved barriers by up to 0.04 eV (3%) in eight cases, harder datasets at 600 eV by up to 0.01 eV (1%) in six, and a self-consistent density by as much in five. The fine mesh's own correction can be 0.2 eV (about 10%), so the path that the coarse one chose may not be quite the lowest. The cell's size wasn't tested. Relaxation volumes come from the coarse mesh, and were up to 12% off for five interstitials, and probably about 20% for copper's vacancy, though one doubtful test gave 50%. A hop that seemed to lie well under the highest had only one single point, which can miss its top.", "host": {"name": "TiSi₂", "structure": "the C54 phase", "space_group": "Fddd (70)", "r²SCAN lattice constants, Å": [4.783, 8.236, 8.526], "r²SCAN bulk modulus, under a uniform stretch with no relaxation, GPa": 151, "supercell": "96 sites, about 12 Å or more from their images", "formation energy, eV per atom": {"r²SCAN": -0.52, "r²SCAN+rVV10": -0.55, "PBEsol": -0.67, "RPBE": -0.52}, "r²SCAN mean Bader charges, e": {"Ti": 1.23, "Si": -0.62}}, "traps": "In r²SCAN, the Si vacancy binds this guest by 1.13 eV. In r²SCAN, the Ti vacancy binds this guest by 0.68 eV. Such traps lower the effective diffusivity, but not the steady permeation by interstitials.", "values": {"migration barrier within the (0 0 1) plane, eV": {"static": {"r²SCAN": 1.02, "r²SCAN+rVV10": 1.01, "PBEsol": 0.89, "RPBE": 0.85}, "with zero-point energies": {"r²SCAN": 0.98, "r²SCAN+rVV10": 0.97, "PBEsol": 0.85, "RPBE": 0.81}}, "migration barrier in all three dimensions, eV": {"static": {"r²SCAN": 1.03, "r²SCAN+rVV10": 1.01, "PBEsol": 0.89, "RPBE": 0.88}, "with zero-point energies": {"r²SCAN": 0.99, "r²SCAN+rVV10": 0.97, "PBEsol": 0.85, "RPBE": 0.84}}, "agreement": "r²SCAN, r²SCAN+rVV10, PBEsol and RPBE put the lowest static barrier from 0.85 to 1.02 eV, a spread of 17% of r²SCAN's value.", "diffusivity in the fastest direction": {"direction, in r²SCAN at 400 °C": "along [0 1 0]", "log₁₀ D, with D in m²/s": {"100 °C": {"r²SCAN": -19.7, "r²SCAN+rVV10": -19.6, "PBEsol": -17.6, "RPBE": -17.5}, "400 °C": {"r²SCAN": -13.7, "r²SCAN+rVV10": -13.6, "PBEsol": -12.5, "RPBE": -12.5}, "800 °C": {"r²SCAN": -10.9, "r²SCAN+rVV10": -10.8, "PBEsol": -10.1, "RPBE": -10.1}}, "activation energy at 400 °C, eV": {"r²SCAN": 1.0, "r²SCAN+rVV10": 1.0, "PBEsol": 0.85, "RPBE": 0.83}, "log₁₀ D₀ at 400 °C, with D₀ in m²/s": {"r²SCAN": -6.2, "r²SCAN+rVV10": -6.1, "PBEsol": -6.1, "RPBE": -6.2}}, "diffusivity in the slowest direction": {"direction, in r²SCAN at 400 °C": "along [0 0 1]", "log₁₀ D, with D in m²/s": {"100 °C": {"r²SCAN": -20.2, "r²SCAN+rVV10": -20.0, "PBEsol": -18.1, "RPBE": -18.2}, "400 °C": {"r²SCAN": -14.2, "r²SCAN+rVV10": -14.0, "PBEsol": -13.0, "RPBE": -13.0}, "800 °C": {"r²SCAN": -11.3, "r²SCAN+rVV10": -11.3, "PBEsol": -10.6, "RPBE": -10.6}}, "activation energy at 400 °C, eV": {"r²SCAN": 1.01, "r²SCAN+rVV10": 1.0, "PBEsol": 0.85, "RPBE": 0.86}, "log₁₀ D₀ at 400 °C, with D₀ in m²/s": {"r²SCAN": -6.6, "r²SCAN+rVV10": -6.6, "PBEsol": -6.6, "RPBE": -6.6}}, "log₁₀ of the permeability in the fastest direction, in atoms m⁻¹ s⁻¹": {"under N₂": {"100 °C": {"r²SCAN": -3.4, "r²SCAN+rVV10": -1.9, "PBEsol": -0.2, "RPBE": -7.5}, "400 °C": {"r²SCAN": 6.1, "r²SCAN+rVV10": 6.9, "PBEsol": 7.9, "RPBE": 3.8}, "800 °C": {"r²SCAN": 10.6, "r²SCAN+rVV10": 11.1, "PBEsol": 11.7, "RPBE": 9.1}}, "under NH₃ and H₂": {"100 °C": {"r²SCAN": -6.6, "r²SCAN+rVV10": -5.3, "PBEsol": -6.8, "RPBE": -8.6}, "400 °C": {"r²SCAN": 6.9, "r²SCAN+rVV10": 7.7, "PBEsol": 6.8, "RPBE": 5.8}, "800 °C": {"r²SCAN": 13.4, "r²SCAN+rVV10": 13.9, "PBEsol": 13.3, "RPBE": 12.6}}}}, "the lowest form, in r²SCAN": {"form": "The guest lies 1.45 Å from the nearest site, which is one of Si.", "guest's nearest atoms' distances, Å": {"Si": [1.74, 1.74], "Ti": [1.89]}, "guest's Bader charge, e": -2.16, "guest's Bader volume, Å³": 11.5, "quanta of the guest's vibrations, meV": [40, 89, 94], "relaxation volume, Å³": 9.6, "strain energy of the fixed cell, eV": 0.03, "atoms around the guest (x y z from it, Å)": "Si -1.34 0.94 -0.60; Si 1.34 -0.94 -0.60; Ti 0.00 0.00 1.89; Ti -1.14 -1.96 -0.39; Ti 1.14 1.96 -0.39; Si 0.01 1.35 -2.64; Si -0.01 -1.35 -2.64; Si 2.40 1.35 1.77; Si -2.40 -1.35 1.77; Si 2.43 -1.36 1.77; Si -2.43 1.36 1.77; Si 0.00 2.83 1.76; Si 0.00 -2.83 1.76"}, "the highest saddle for travel within the (0 0 1) plane, in r²SCAN": {"on a hop in which": "the guest moves 1.7 Å", "form": "The guest lies 1.6 Å from the nearest site, which is one of Si.", "guest's nearest atoms' distances, Å": {"Si": [1.83, 2.15, 2.26], "Ti": [1.87, 1.9]}, "guest's Bader charge, e": -1.87, "guest's Bader volume, Å³": 10.9, "quanta of the guest's vibrations across the path, meV": [60, 93], "relaxation volume, Å³": 10.1, "strain energy of the fixed cell, eV": 0.04, "atoms around the guest (x y z from it, Å)": "Si 0.41 -1.55 -0.87; Ti -0.93 -0.79 1.42; Ti 0.39 1.62 -0.90; Si 1.58 0.76 1.24; Si -2.12 0.10 -0.78; Si -0.90 2.36 1.36; Si 2.83 0.11 -0.88; Si 1.63 -2.09 1.40; Si -0.84 0.76 -2.97; Ti 1.56 -0.61 -2.99; Ti -2.04 -2.68 -0.80; Si 0.33 0.10 3.45"}, "the highest saddle for travel in all three dimensions, in r²SCAN": {"on a hop in which": "the guest moves 1.3 Å", "form": "The guest lies 1.16 Å from the nearest site, which is one of Si.", "guest's nearest atoms' distances, Å": {"Si": [1.71, 2.15], "Ti": [1.85, 2.17]}, "guest's Bader charge, e": -1.84, "guest's Bader volume, Å³": 10.9, "quanta of the guest's vibrations across the path, meV": [36, 106], "relaxation volume, Å³": 7.6, "strain energy of the fixed cell, eV": 0.02, "atoms around the guest (x y z from it, Å)": "Si 0.29 -1.69 -0.08; Ti 0.31 1.83 -0.06; Si -2.13 0.29 -0.13; Ti -0.83 -0.39 1.96; Ti 1.40 -0.39 -2.07; Si -0.95 1.01 -2.28; Si 1.57 1.01 2.09; Si 2.79 0.34 -0.07; Si -0.97 -1.78 -2.26; Si 1.55 -1.75 2.11; Ti -2.11 -2.53 -0.09; Si -0.92 2.43 2.07"}, "path": {"about": "These hops can be repeated without end, with any steps between forms that differ by under 0.35 Å, which are taken to have no barrier and aren't listed. Energies here are r²SCAN's with the quicker settings, which can be 0.1 eV or more off, over form A, which is the lowest. A form with no energy wasn't fully relaxed in DFT, and its shape may be a learned potential's.", "forms": {"A": {"energy, eV": 0.0, "form": "The guest lies 1.45 Å from the nearest site, which is one of Si.", "guest's nearest atoms' distances, Å": {"Si": [1.74, 1.74], "Ti": [1.89]}}, "B": {"energy, eV": null, "form": "The guest lies 1.11 Å from the nearest site, which is one of Si.", "guest's nearest atoms' distances, Å": {"Si": [1.7], "Ti": [1.83]}}}, "hops": [{"from": "A", "to": "B", "in which": "the guest moves 1.3 Å", "top, eV": 0.98}, {"from": "B", "to": "A", "in which": "the guest moves 1.3 Å", "top, eV": 0.98}]}, "run_times": ["a perfect crystal, relaxed in r²SCAN in VASP, 4 runs (2 to 6 atoms): 74 to 2,178 s each on 32 vCPUs (AMD EPYC, Intel Xeon).", "a perfect crystal, relaxed in PBEsol in VASP, 3 runs (2 to 6 atoms): 35 to 829 s each on 32 vCPUs (AMD EPYC).", "a perfect crystal, relaxed in RPBE in VASP, 3 runs (2 to 6 atoms): 33 to 1,400 s each on 32 vCPUs (AMD EPYC, Intel Xeon).", "a perfect crystal, relaxed in r²SCAN+rVV10 in VASP, 3 runs (2 to 6 atoms): 77 to 1,338 s each on 32 vCPUs (AMD EPYC).", "a reference gas, relaxed in r²SCAN in VASP, with its vibrations, 3 runs (2 to 4 atoms): 197 to 542 s each on 16 vCPUs (AMD EPYC).", "a reference gas, relaxed in PBEsol in VASP, with its vibrations, 3 runs (2 to 4 atoms): 131 to 211 s each on 16 vCPUs (AMD EPYC).", "a reference gas, relaxed in RPBE in VASP, with its vibrations, 3 runs (2 to 4 atoms): 90 to 210 s each on 16 vCPUs (AMD EPYC).", "a reference gas, relaxed in r²SCAN+rVV10 in VASP, with its vibrations, 3 runs (2 to 4 atoms): 550 to 1,448 s each on 16 vCPUs (AMD EPYC).", "single points in r²SCAN and r²SCAN+rVV10 in VASP, with Bader charges by critic2, and r²SCAN's levels on the fine mesh, 8 runs (96 to 97 atoms): 1,942 to 6,353 s each on 32 vCPUs (AMD EPYC, Intel Xeon).", "a PBEsol single point in VASP, on the coarse mesh, 8 runs (96 to 97 atoms): 311 to 622 s each on 16 vCPUs (AMD EPYC, Intel Xeon).", "a RPBE single point in VASP, on the coarse mesh, 8 runs (96 to 97 atoms): 384 to 576 s each on 16 vCPUs (AMD EPYC, Intel Xeon).", "a search for forms and paths with the learned potential PET-OMat-S 1.0, which only proposes structures (97 atoms): 433 s on 8 vCPUs (AMD EPYC).", "a search for forms and paths with the learned potential PET-MAD-S 1.6, which only proposes structures (97 atoms): 855 s on 8 vCPUs (Intel Xeon).", "the choice of the next runs, with any further paths from the learned potential PET-OMat-S 1.0, 9 runs: 2 to 527 s each on 4 vCPUs (AMD EPYC, Intel Xeon).", "a r²SCAN single point in VASP, to screen a proposed structure, 32 runs (97 atoms): 291 to 702 s each on 16 vCPUs (AMD EPYC, Intel Xeon).", "a r²SCAN relaxation in VASP, with the guest's force constants, 5 runs (97 atoms): 1,100 to 1,551 s each on 32 vCPUs (AMD EPYC, Intel Xeon).", "a r²SCAN search for a saddle in VASP, with the guest's force constants and a descent to its ends, 10 runs (97 atoms): 1,388 to 4,344 s each on 32 vCPUs (AMD EPYC, Intel Xeon).", "a r²SCAN search for a saddle in VASP, from an elastic band, with the guest's force constants and a descent to its ends, 2 runs (97 atoms): 7,769 to 17,128 s each on 32 vCPUs (Intel Xeon).", "PBEsol single points in VASP, with and without spin, 2 runs (97 atoms): 1,371 to 1,593 s each on 16 vCPUs (AMD EPYC)."]}